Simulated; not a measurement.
{"material": "amorphous SiO₂/largely crystalline HfO₂ with an oxide layer of Nd", "family": "dipole layers between amorphous silica and largely crystalline hafnia", "design": {"dopant": "Nd", "codopant": null, "share": 50}, "added_cations_1e14_per_cm2": {"Nd": 7.26}, "method": "Learned potentials made this structure. NEP89 quenched the two films, and PET-MAD relaxed them, and then, with every mass set to 25 u, melted the middle of the stack at 5000 K, held it at 3200 K for 4.5 ps, cooled it to 1400 K in 9 ps and then to 100 K, and relaxed it. r²SCAN in our DFT code at 500 eV (PAW, Γ point, dipole correction) then relaxed it for up to 12 steps, towards 0.12 eV/Å. Atoms tagged 0 stayed where the potentials put them, and those tagged 2 moved as one body. The undoped stacks' and crystalline oxides' values were calculated beforehand in our DFT code, with the same PAW files. A threshold shift is the vacuum step of a blank, which is the same stack with a layer of HfO₂, less this stack's. The learned potential is poor for open 4f shells, so it melted La in place of Nd, and only the DFT relaxation tells the two apart. There Nd is trivalent, with its 4f electrons held in the core, so their levels are left out of the gap.", "check_against_measurements": "This method missed its check: for six elements, differences between mean shifts were 0.32 V off, where 0.25 was allowed and predicting no change gives 0.44. That supports a large change's direction, and not its size. The other quantities are unchecked. No measured shift was compared for Nd.", "limits": "There is no silicon channel, gate metal or fixed charge, and the layer was put at the interface by hand. The potentials have no explicit long-range electrostatics. PET-MAD's energies favour large dipoles more than r²SCAN's do, so it probably exaggerates differences between layers. The slab's free faces can set its gap. The melt's height is fixed by an assumed volume for each oxide, which the added thickness mostly repeats.", "note": "This is one small glass. Its step scatters from glass to glass by 0.6 to 1.2 V, depending on the layer, so only the mean of many is a prediction. A state's shares are as our DFT code divides it among the atoms, and another division would give other shares.", "caution": "Some of these results are doubtful; see the notes after them.", "zero_of_the_shifts": "The blank only adds HfO₂ to HfO₂, which should shift nothing, yet its vacuum step lies 0.26 ± 0.05 V from that of the stack with no layer, for an unknown cause. So the zero of these shifts is unsure by about that much, and those from the blank were mostly more negative than the measured ones.", "threshold_shift_of_all_cells_V": {"mean": -0.508, "standard_error": 0.069, "cells": 127, "mean_from_the_stack_with_no_layer": -0.242}, "r2SCAN": {"vacuum_step_hafnia_less_silica_eV": -0.975, "slab_gap_eV": 3.809, "highest_filled_state_shares": {"Si": 0.01, "O": 0.95, "Hf": 0.04, "Nd": 0.0}, "lowest_empty_state_shares": {"Si": 0.0, "O": 0.4, "Hf": 0.59, "Nd": 0.0}, "threshold_shift_V": -0.938, "largest_force_left_eV_per_angstrom": 0.109, "dopants": {"Nd": {"effective_coordination_number": 5.77, "oxygen_bond_angstrom": 2.412, "share_of_its_oxygens_on_Si": 0.66, "share_of_its_oxygens_on_Hf": 0.6}}, "Si_O_Si_bridges": 36, "oxygens_on_one_Si": 24, "O_O_bonds": 0}, "structure_from_the_learned_potentials": {"cell_angstrom": [10.5, 10.5, 29.0], "elements": "Si Si O O O O Si Si O Si Si Si O O Si O O O O O Si Si Si O Si Si O O Si Si O Si O O O O O Si Si O O O O O O O O O O O Si O Si O O O Si O O O Si O O O O O O O O Si Si O O O O O O O O Hf Hf O Hf Hf O O Hf O O Hf Hf O O O Hf O O O O O O O Hf O O Hf Hf Hf Hf O O Hf Hf O O O Hf Hf O O O O O O Hf O O Hf Hf O O O O Hf O O Hf O O O Hf O Hf O O O O O Nd Nd O O O Nd Nd O O O Nd O Nd Nd Nd O", "tags": "01010001011101111101010101100000111011110001101110110101101000011001101012222211222222211221121212121111111222211221222111212212121221111122111111111111111111111111", "positions_angstrom": [[0.085, 1.847, 6.144], [0.966, 8.055, 9.176], [5.733, 1.923, 8.806], [8.017, 1.959, 13.923], [9.48, 2.924, 5.513], [9.494, 8.159, 6.084], [8.336, 3.964, 6.14], [0.015, 3.372, 11.541], [6.788, 7.422, 5.854], [1.907, 7.259, 11.758], [6.866, 1.316, 9.817], [3.798, 4.159, 16.985], [6.843, 3.628, 5.565], [2.551, 0.944, 13.529], [6.243, 8.706, 10.329], [3.657, 3.603, 9.637], [2.995, 7.873, 12.783], [6.27, 3.677, 13.228], [8.656, 5.58, 6.035], [6.31, 10.319, 10.182], [0.212, 9.227, 6.435], [2.959, 4.432, 10.916], [4.4, 2.756, 8.411], [7.936, 5.587, 10.138], [8.275, 7.118, 6.516], [8.572, 6.946, 9.606], [0.23, 2.035, 12.46], [4.267, 8.167, 5.072], [3.259, 9.254, 5.823], [3.869, 7.798, 8.191], [1.657, 8.867, 5.711], [5.261, 3.991, 5.826], [5.585, 9.94, 16.012], [8.288, 1.48, 9.079], [9.36, 2.575, 16.152], [4.216, 2.88, 5.201], [4.096, 4.994, 15.617], [4.382, 9.086, 16.645], [6.885, 7.897, 13.246], [7.93, 6.766, 12.729], [1.594, 2.156, 5.595], [10.28, 0.24, 5.948], [2.362, 7.375, 8.619], [5.028, 8.06, 9.4], [4.025, 4.302, 12.118], [8.092, 7.309, 8.136], [9.878, 3.25, 10.036], [4.896, 4.4, 18.159], [6.994, 2.117, 11.263], [3.715, 9.208, 7.393], [1.001, 1.512, 13.819], [7.787, 8.217, 10.307], [5.203, 6.975, 5.752], [7.265, 9.369, 13.692], [8.313, 3.641, 7.72], [2.307, 4.504, 17.514], [6.743, 2.172, 12.888], [0.012, 2.103, 7.745], [10.211, 7.052, 9.512], [4.516, 6.73, 7.191], [3.172, 1.799, 5.872], [5.078, 5.465, 5.126], [3.427, 1.845, 7.483], [5.793, 7.165, 14.201], [1.56, 3.76, 11.257], [3.462, 0.288, 5.315], [4.916, 3.97, 7.438], [2.623, 6.045, 10.861], [5.84, 8.19, 11.861], [9.313, 2.744, 8.614], [8.106, 3.049, 15.22], [0.502, 9.185, 8.053], [0.736, 6.736, 12.781], [4.41, 4.3, 22.115], [1.934, 2.545, 23.872], [4.743, 6.05, 23.926], [9.993, 2.542, 23.927], [1.934, 6.047, 23.873], [7.331, 0.998, 18.262], [9.585, 5.88, 13.782], [3.3, 9.547, 22.4], [7.183, 9.548, 23.871], [5.888, 7.796, 23.501], [0.636, 4.292, 23.502], [4.41, 0.798, 22.116], [1.882, 7.797, 21.914], [0.635, 7.793, 23.501], [3.38, 9.394, 20.354], [0.084, 0.399, 14.52], [0.639, 0.793, 23.502], [8.551, 9.546, 22.399], [9.624, 4.408, 12.386], [0.432, 5.613, 20.072], [9.663, 0.794, 22.114], [0.438, 3.831, 16.534], [7.133, 7.793, 21.914], [4.71, 1.015, 18.811], [1.934, 9.545, 23.872], [3.352, 8.893, 15.343], [7.184, 6.048, 23.874], [0.39, 3.355, 18.644], [0.841, 9.84, 19.851], [6.3, 4.648, 19.983], [1.435, 8.442, 10.701], [3.382, 9.675, 17.774], [0.84, 7.853, 20.008], [9.346, 4.487, 19.298], [3.299, 6.049, 22.4], [5.885, 0.796, 23.502], [4.742, 9.546, 23.926], [7.18, 2.545, 23.871], [5.866, 2.449, 17.882], [9.625, 7.466, 17.011], [9.993, 6.044, 23.924], [1.883, 4.296, 21.916], [5.74, 6.566, 19.661], [8.55, 2.543, 22.4], [8.55, 6.044, 22.399], [4.74, 2.549, 23.928], [8.184, 9.711, 20.275], [4.091, 2.605, 16.604], [0.536, 5.219, 15.067], [9.66, 4.292, 22.116], [7.41, 4.224, 18.382], [3.3, 2.548, 22.399], [7.132, 0.795, 21.915], [6.011, 2.655, 19.991], [5.885, 4.297, 23.503], [2.754, 0.6, 19.368], [7.13, 4.298, 21.916], [9.559, 9.614, 17.004], [1.883, 0.798, 21.915], [9.661, 7.795, 22.112], [7.478, 7.827, 19.605], [8.696, 7.132, 15.242], [3.289, 5.918, 20.276], [6.375, 0.455, 19.946], [2.842, 2.579, 20.192], [4.411, 7.798, 22.113], [9.993, 9.544, 23.926], [4.077, 7.769, 19.252], [9.765, 5.343, 17.407], [2.018, 4.409, 19.736], [5.814, 9.079, 19.48], [1.421, 2.704, 14.933], [6.736, 2.704, 16.018], [2.132, 7.501, 18.659], [8.836, 2.725, 20.286], [7.909, 10.415, 15.655], [4.365, 9.679, 13.439], [8.118, 5.88, 20.308], [7.537, 7.543, 17.604], [9.584, 7.729, 19.077], [2.431, 6.706, 14.903], [6.343, 5.283, 11.663], [8.235, 4.599, 14.842], [4.691, 7.574, 17.217], [5.49, 1.243, 13.299], [9.777, 0.86, 19.121], [1.426, 1.083, 17.987], [3.933, 2.915, 14.107], [6.566, 6.061, 16.208], [1.327, 10.068, 16.278], [0.88, 7.78, 16.089]]}, "structure_after_r2SCAN": {"cell_angstrom": [10.5, 10.5, 29.0], "elements": "Si Si O O O O Si Si O Si Si Si O O Si O O O O O Si Si Si O Si Si O O Si Si O Si O O O O O Si Si O O O O O O O O O O O Si O Si O O O Si O O O Si O O O O O O O O Si Si O O O O O O O O Hf Hf O Hf Hf O O Hf O O Hf Hf O O O Hf O O O O O O O Hf O O Hf Hf Hf Hf O O Hf Hf O O O Hf Hf O O O O O O Hf O O Hf Hf O O O O Hf O O Hf O O O Hf O Hf O O O O O Nd Nd O O O Nd Nd O O O Nd O Nd Nd Nd O", "tags": "01010001011101111101010101100000111011110001101110110101101000011001101012222211222222211221121212121111111222211221222111212212121221111122111111111111111111111111", "positions_angstrom": [[0.085, 1.847, 6.144], [0.944, 8.031, 9.153], [5.733, 1.923, 8.806], [8.126, 1.874, 13.715], [9.48, 2.924, 5.513], [9.494, 8.159, 6.084], [8.336, 3.964, 6.14], [0.085, 3.267, 11.498], [6.788, 7.422, 5.854], [1.942, 7.247, 11.65], [6.892, 1.294, 9.753], [3.905, 4.111, 16.646], [6.843, 3.628, 5.565], [2.708, 0.841, 13.245], [6.292, 8.7, 10.265], [3.646, 3.579, 9.621], [3.118, 7.793, 12.606], [6.253, 3.572, 13.155], [8.656, 5.58, 6.035], [6.319, 10.306, 10.096], [0.212, 9.227, 6.435], [2.966, 4.44, 10.869], [4.4, 2.756, 8.411], [7.828, 5.61, 10.137], [8.275, 7.118, 6.516], [8.554, 6.925, 9.611], [0.284, 1.865, 12.296], [4.267, 8.167, 5.072], [3.259, 9.254, 5.823], [3.869, 7.798, 8.191], [1.657, 8.867, 5.711], [5.261, 3.991, 5.826], [5.594, 9.847, 15.719], [8.31, 1.456, 9.012], [9.5, 2.463, 15.921], [4.216, 2.88, 5.201], [4.102, 4.948, 15.27], [4.415, 8.987, 16.39], [7.07, 7.862, 13.137], [8.147, 6.802, 12.55], [1.594, 2.156, 5.595], [10.28, 0.24, 5.948], [2.362, 7.375, 8.619], [5.034, 8.061, 9.386], [4.053, 4.438, 12.06], [8.092, 7.309, 8.136], [9.944, 3.25, 9.997], [5.074, 4.374, 17.743], [7.063, 2.084, 11.171], [3.715, 9.208, 7.393], [1.152, 1.355, 13.6], [7.852, 8.274, 10.252], [5.203, 6.975, 5.752], [7.363, 9.318, 13.655], [8.313, 3.641, 7.72], [2.441, 4.392, 17.265], [6.789, 2.101, 12.77], [0.012, 2.103, 7.745], [10.205, 7.0, 9.48], [4.516, 6.73, 7.191], [3.172, 1.799, 5.872], [5.078, 5.465, 5.126], [3.427, 1.845, 7.483], [5.999, 6.924, 13.95], [1.649, 3.672, 11.33], [3.462, 0.288, 5.315], [4.916, 3.97, 7.438], [2.518, 6.003, 10.718], [5.94, 8.197, 11.809], [9.313, 2.744, 8.614], [8.224, 2.938, 15.021], [0.502, 9.185, 8.053], [0.823, 6.716, 12.721], [4.529, 4.202, 21.819], [2.053, 2.447, 23.576], [4.862, 5.952, 23.63], [10.112, 2.445, 23.631], [2.053, 5.949, 23.577], [7.421, 0.879, 17.972], [9.684, 5.806, 13.661], [3.419, 9.449, 22.103], [7.302, 9.45, 23.575], [6.007, 7.698, 23.205], [0.755, 4.194, 23.206], [4.529, 0.7, 21.819], [2.002, 7.7, 21.618], [0.754, 7.695, 23.205], [3.466, 9.301, 20.071], [0.291, 0.225, 14.324], [0.758, 0.695, 23.206], [8.67, 9.448, 22.103], [9.693, 4.288, 12.353], [0.542, 5.529, 19.814], [9.782, 0.696, 21.818], [0.598, 3.689, 16.294], [7.252, 7.695, 21.618], [4.801, 0.907, 18.506], [2.053, 9.447, 23.576], [3.368, 8.778, 15.121], [7.303, 5.95, 23.578], [0.51, 3.255, 18.415], [0.936, 9.756, 19.536], [6.432, 4.563, 19.688], [1.401, 8.449, 10.666], [3.426, 9.601, 17.508], [0.941, 7.766, 19.745], [9.462, 4.401, 19.013], [3.418, 5.951, 22.104], [6.004, 0.698, 23.206], [4.861, 9.448, 23.63], [7.3, 2.447, 23.575], [5.917, 2.344, 17.598], [9.685, 7.37, 16.8], [10.112, 5.946, 23.628], [2.002, 4.198, 21.62], [5.843, 6.469, 19.393], [8.668, 2.445, 22.104], [8.669, 5.946, 22.103], [4.859, 2.452, 23.631], [8.3, 9.642, 19.976], [4.208, 2.558, 16.254], [0.68, 5.086, 14.858], [9.779, 4.194, 21.819], [7.532, 4.157, 18.081], [3.419, 2.45, 22.103], [7.252, 0.697, 21.619], [6.077, 2.582, 19.678], [6.004, 4.199, 23.207], [2.808, 0.503, 19.073], [7.249, 4.2, 21.62], [9.61, 9.562, 16.819], [2.002, 0.7, 21.618], [9.78, 7.697, 21.816], [7.576, 7.747, 19.353], [8.715, 6.983, 15.087], [3.412, 5.807, 19.984], [6.469, 0.371, 19.664], [2.955, 2.479, 19.898], [4.53, 7.7, 21.817], [10.112, 9.446, 23.63], [4.179, 7.664, 19.003], [9.906, 5.241, 17.161], [2.111, 4.307, 19.459], [5.903, 8.993, 19.237], [1.567, 2.585, 14.67], [6.905, 2.418, 15.805], [2.228, 7.404, 18.396], [8.92, 2.612, 19.987], [7.909, 10.44, 15.563], [4.478, 9.615, 13.314], [8.229, 5.781, 20.025], [7.603, 7.472, 17.373], [9.673, 7.626, 18.846], [2.484, 6.63, 14.632], [6.334, 5.352, 11.814], [8.26, 4.503, 14.704], [4.788, 7.496, 16.967], [5.54, 1.155, 13.148], [9.844, 0.752, 18.803], [1.473, 1.018, 17.699], [3.958, 2.817, 13.833], [6.649, 5.964, 16.027], [1.357, 9.874, 16.102], [0.9, 7.652, 15.845]]}, "notes_on_the_results": {"known_limit": "Where our DFT code holds a lanthanide's 4f shell in the core, it uses pslibrary's PAW files with an added f projector. That projector was set by agreement with VASP, so a repeat in VASP isn't wholly independent. "}, "run_times": ["melt and quench of 2 cells with the learned potential PET-MAD, 64 runs (164 atoms): 2,869 to 5,592 s each on 4 vCPUs (AMD EPYC, Intel Xeon).", "r²SCAN relaxation in our DFT code, 127 runs (164 atoms): 146 to 1,504 s each on 16 vCPUs (AMD EPYC, Intel Xeon).", "HSE06 single point in our DFT code, 4 runs (164 atoms): 504 to 680 s each on 16 vCPUs (AMD EPYC, Intel Xeon)."]}